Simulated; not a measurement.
{"formula": "C9H21Bi", "space_group": "Pc", "property": "electric field gradients and quadrupole couplings", "method": {"name": "r²SCAN+rVV10", "program": "dft", "known_error": "In our tests on 74 crystals, 83 quadrupole couplings of various elements lay typically 10% from the measured ones, and within 25% four times in five, though small ones can be far off."}, "notes": ["The gradients are for atoms at rest. Vzz is the tensor's principal value of largest size. A coupling is the size of eQVzz/h, for the isotope's tabulated quadrupole moment Q (Stone, IAEA, INDC(NDS)-0833, 2021, and for Bi arXiv:2503.19488). A site's number counts its element's sites in the structure's order. The gradients are calculated with harder PAW data than usual, which can change the gradients at elements other than Bi by about a tenth.", "Spin–orbit coupling is left out, which can move the gradients at and beside Bi. In our tests it moved some heavy elements' by next to nothing, and Bi's in Bi₂Se₃ by over half.", "Our tests had no ²H. Where water or a CH₃, NH₃ or NH₄ group turns, a measured coupling is an average, and can be far smaller.", "The remaining notes are on the crystal's structure and ground state.", "Without spin–orbit coupling, the gap in r²SCAN+rVV10 of a compound of Pb, Bi or Po can be far wider than the real one, as it is in PbTe and Bi₂Te₃.", "With spin–orbit coupling a gap in r²SCAN+rVV10 is usually too narrow, so it needn't be nearer the real one than the gap without."], "caution": "Some of these results are doubtful; see the notes after them.", "structure": {"cell": {"a": 7.551, "b": 9.792, "c": 8.753, "beta": 124.12}, "sites": [["C", "2a", 0, 0.0102, 0], ["C", "2a", 0.0067, 0.2135, 0.6417], ["C", "2a", 0.1377, 0.0919, 0.6524], ["C", "2a", 0.1968, 0.4235, 0.4152], ["C", "2a", 0.2449, 0.2799, 0.3831], ["C", "2a", 0.3709, 0.2826, 0.2956], ["C", "2a", 0.5467, 0.3205, 0.8531], ["C", "2a", 0.5899, 0.2674, 0.034], ["C", "2a", 0.7428, 0.3872, 0.8775], ["Bi", "2a", 0.429, 0.1452, 0.6436], ["H", "2a", 0.1062, 0.4258, 0.4778], ["H", "2a", 0.0882, 0.1014, 0.0078], ["H", "2a", 0.1016, 0.2893, 0.7493], ["H", "2a", 0.0953, 0.2235, 0.294], ["H", "2a", 0.1028, 0.4787, 0.2836], ["H", "2a", 0.2119, 0.042, 0.7871], ["H", "2a", 0.2804, 0.3342, 0.1611], ["H", "2a", 0.3439, 0.4818, 0.5043], ["H", "2a", 0.4121, 0.1804, 0.2744], ["H", "2a", 0.4139, 0.393, 0.7909], ["H", "2a", 0.4473, 0.2235, 0.0176], ["H", "2a", 0.5212, 0.3388, 0.3818], ["H", "2a", 0.6468, 0.3494, 0.137], ["H", "2a", 0.7145, 0.4228, 0.7471], ["H", "2a", 0.7135, 0.1883, 0.094], ["H", "2a", 0.7935, 0.4761, 0.9697], ["H", "2a", 0.8785, 0.3167, 0.9394], ["H", "2a", 0.865, 0.0434, 0.0057], ["H", "2a", 0.9296, 0.2643, 0.5077], ["H", "2a", 0.8778, 0.1799, 0.6562], ["H", "2a", 0.9302, 0.0352, 0.3633]], "relaxed_in": "r²SCAN+rVV10", "starting_structure": "a measured one from the Crystallography Open Database"}, "values": {"sites": {"C1": {"Vzz_1e21_V_per_m2": 0.4, "asymmetry": 0.42}, "C2": {"Vzz_1e21_V_per_m2": 0.49, "asymmetry": 0.17}, "C3": {"Vzz_1e21_V_per_m2": -0.5, "asymmetry": 0.99}, "C4": {"Vzz_1e21_V_per_m2": 0.51, "asymmetry": 0.34}, "C5": {"Vzz_1e21_V_per_m2": -0.55, "asymmetry": 0.93}, "C6": {"Vzz_1e21_V_per_m2": 0.38, "asymmetry": 0.2}, "C7": {"Vzz_1e21_V_per_m2": -0.7, "asymmetry": 0.64}, "C8": {"Vzz_1e21_V_per_m2": 0.46, "asymmetry": 0.45}, "C9": {"Vzz_1e21_V_per_m2": 0.4, "asymmetry": 0.27}, "Bi": {"Vzz_1e21_V_per_m2": -53.4, "asymmetry": 0.04, "Vzz_axis": "at 56° to its shortest bond (to C)", "isotope": "209Bi", "quadrupole_coupling_size_MHz": 545, "highest_NQR_line_MHz": 90.7}, "H1": {"Vzz_1e21_V_per_m2": 2.76, "asymmetry": 0.02, "isotope": "2H", "quadrupole_coupling_size_MHz": 0.191, "highest_NQR_line_MHz": 0.144}, "H2": {"Vzz_1e21_V_per_m2": 2.73, "asymmetry": 0.03, "isotope": "2H", "quadrupole_coupling_size_MHz": 0.188, "highest_NQR_line_MHz": 0.143}, "H3": {"Vzz_1e21_V_per_m2": 2.74, "asymmetry": 0.02, "isotope": "2H", "quadrupole_coupling_size_MHz": 0.189, "highest_NQR_line_MHz": 0.143}, "H4": {"Vzz_1e21_V_per_m2": 2.7, "asymmetry": 0.04, "isotope": "2H", "quadrupole_coupling_size_MHz": 0.186, "highest_NQR_line_MHz": 0.142}, "H5": {"Vzz_1e21_V_per_m2": 2.67, "asymmetry": 0.02, "isotope": "2H", "quadrupole_coupling_size_MHz": 0.184, "highest_NQR_line_MHz": 0.139}, "H6": {"Vzz_1e21_V_per_m2": 2.68, "asymmetry": 0.04, "isotope": "2H", "quadrupole_coupling_size_MHz": 0.185, "highest_NQR_line_MHz": 0.141}, "H7": {"Vzz_1e21_V_per_m2": 2.65, "asymmetry": 0.02, "isotope": "2H", "quadrupole_coupling_size_MHz": 0.183, "highest_NQR_line_MHz": 0.139}, "H8": {"Vzz_1e21_V_per_m2": 2.71, "asymmetry": 0.03, "isotope": "2H", "quadrupole_coupling_size_MHz": 0.187, "highest_NQR_line_MHz": 0.142}, "H9": {"Vzz_1e21_V_per_m2": 2.71, "asymmetry": 0.03, "isotope": "2H", "quadrupole_coupling_size_MHz": 0.187, "highest_NQR_line_MHz": 0.142}, "H10": {"Vzz_1e21_V_per_m2": 2.71, "asymmetry": 0.05, "isotope": "2H", "quadrupole_coupling_size_MHz": 0.187, "highest_NQR_line_MHz": 0.143}, "H11": {"Vzz_1e21_V_per_m2": 2.75, "asymmetry": 0.02, "isotope": "2H", "quadrupole_coupling_size_MHz": 0.19, "highest_NQR_line_MHz": 0.144}, "H12": {"Vzz_1e21_V_per_m2": 2.7, "asymmetry": 0.03, "isotope": "2H", "quadrupole_coupling_size_MHz": 0.187, "highest_NQR_line_MHz": 0.141}, "H13": {"Vzz_1e21_V_per_m2": 2.66, "asymmetry": 0.02, "isotope": "2H", "quadrupole_coupling_size_MHz": 0.184, "highest_NQR_line_MHz": 0.139}, "H14": {"Vzz_1e21_V_per_m2": 2.73, "asymmetry": 0.02, "isotope": "2H", "quadrupole_coupling_size_MHz": 0.189, "highest_NQR_line_MHz": 0.143}, "H15": {"Vzz_1e21_V_per_m2": 2.73, "asymmetry": 0.03, "isotope": "2H", "quadrupole_coupling_size_MHz": 0.189, "highest_NQR_line_MHz": 0.143}, "H16": {"Vzz_1e21_V_per_m2": 2.66, "asymmetry": 0.02, "isotope": "2H", "quadrupole_coupling_size_MHz": 0.184, "highest_NQR_line_MHz": 0.139}, "H17": {"Vzz_1e21_V_per_m2": 2.7, "asymmetry": 0.03, "isotope": "2H", "quadrupole_coupling_size_MHz": 0.187, "highest_NQR_line_MHz": 0.141}, "H18": {"Vzz_1e21_V_per_m2": 2.67, "asymmetry": 0.02, "isotope": "2H", "quadrupole_coupling_size_MHz": 0.185, "highest_NQR_line_MHz": 0.14}, "H19": {"Vzz_1e21_V_per_m2": 2.71, "asymmetry": 0.02, "isotope": "2H", "quadrupole_coupling_size_MHz": 0.187, "highest_NQR_line_MHz": 0.142}, "H20": {"Vzz_1e21_V_per_m2": 2.63, "asymmetry": 0.03, "isotope": "2H", "quadrupole_coupling_size_MHz": 0.182, "highest_NQR_line_MHz": 0.138}, "H21": {"Vzz_1e21_V_per_m2": 2.7, "asymmetry": 0.03, "isotope": "2H", "quadrupole_coupling_size_MHz": 0.187, "highest_NQR_line_MHz": 0.141}}}, "ground_state": {"method": "r²SCAN+rVV10", "program": "dft", "energy_above_hull_meV_per_atom": 105, "magnetic_order": "none"}, "notes_on_the_results": {"notes": ["Among the atoms of Bi, Vzz lies along 2 different directions.", "By Löwdin's projections, Bi's p orbital along the axis of Vzz holds 1.14 electrons, and the two across it 0.77 each on average. These counts move charge from anions to cations, so they compare only between sites with like neighbours, and to about 0.03 electron. In our tests such counts followed large changes of a gradient, but not always those of about 10%.", "Where the asymmetry is near 1, Vzz's sign and axis say little.", "The remaining notes are on the crystal's structure and ground state.", "Its volume ends 6% smaller than in the measured structure from which it began. The calculation leaves out thermal and zero-point expansion."]}, "run_times": {"this_property": ["r²SCAN+rVV10 single point with electric field gradients (62 atoms, 72 k-points, 800 eV cutoff): 55 s on 16 vCPUs (AMD EPYC).", "r²SCAN+rVV10 single point (62 atoms, 72 k-points): 29 s on 16 vCPUs (AMD EPYC).", "Together these used 22 vCPU-minutes."]}}